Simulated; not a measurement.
{"material": "amorphous Hf₃₁La₂₄Sr₂₄Al₂₁ oxide", "family": "amorphous high-κ oxides", "design": {"base": "Hf", "second": "Al", "second_percent": 21, "third": "Sr", "third_percent": 24, "fourth": "La", "fourth_percent": 24, "nitrogen": 0}, "nominal_atomic_percent": {"Al": 8.28, "Hf": 12.23, "La": 9.47, "O": 60.55, "Sr": 9.47}, "method": "One cell of this glass, which learned potentials quenched from the melt and DFT then relaxed. One cell's values scatter about the glass's. Springs kept the hot anions from pairing. So fast a quench leaves more disorder than a real glass has, and the composition may really crystallise or unmix. VASP then calculated the cells in r²SCAN+rVV10 at one k-point, without spin. A learned potential proposes how the ions follow a strain or a field, and directions in which it slides are pinned. That can leave one cell's modulus a fifth too high. The moduli are Voigt's averages, an upper bound. Neighbours are counted within 1.32 times the cation's usual distance to its three nearest anions, and their means are over the cations. The mean bond length averages each kind of bond's median. The formation energy is from the elements' crystals and molecules, with no correction. The electrons' responses are plain r²SCAN's. The spectrum is of independent electrons on a finer mesh, with the empty bands raised by HSE06's shift. Tauc's line is fitted where α is 30,000 to 200,000 per cm, and no gap is given where it ends well below the cells' lowest transitions. The index is at 633 nm, from ε∞ in a finite field, with that spectrum's dispersion.", "check_against_measurements": {"summary": "Against measurements on dense films and bulk glasses of oxides and oxynitrides, this method's mean error, and its root-mean-square error in a change, were: density 1% low and 5% (45 cases); Young's modulus 18% low and 21% (29 cases); index 1% high and 3% (34 cases); dielectric constant κ 3% low and 37% (76 cases); Tauc gap 13% low and 23% (31 cases, and 1 with no value). Over amorphous materials of all sorts, they were 1% high and 2% for 50 bond lengths, and 1% high and 13% for 53 coordination numbers. No formation energy or thermal conductivity was compared.", "properties": {"density": {"bar": "met", "least_change_taken_as_resolved": "12%"}, "Young's modulus": {"bar": "missed, with an error in a change of 21% (23% among films), against a bar of 11% and 64% for predicting no change", "least_change_taken_as_resolved": "26%"}, "refractive index": {"bar": "missed, with an error in a change of 4.1% among films, against a bar of 3.5% and 19% for predicting no change", "least_change_taken_as_resolved": "7%"}, "dielectric constant κ": {"bar": "missed, with an error in a change of 37% (45% among films), against a bar of 15% and 90% for predicting no change", "least_change_taken_as_resolved": "57%"}, "Tauc gap": {"bar": "missed, with an error in a change of 23%, against a bar of 9% and 39% for predicting no change", "least_change_taken_as_resolved": "26%"}, "mean bond length": {"bar": "missed, with an error in a change of 2.7% among films, against a bar of 2% and 22% for predicting no change", "least_change_taken_as_resolved": "4%"}, "mean coordination number": {"bar": "missed, with an error in a change of 13% (15% among films), against a bar of 10% and 69% for predicting no change", "least_change_taken_as_resolved": "17%"}}}, "atoms_in_the_cell": {"Al": 8, "Hf": 13, "La": 10, "O": 63, "Sr": 10}, "density_g_per_cm3": 6.124, "youngs_modulus_gpa": 61.941, "mean_coordination": 5.78, "mean_bond_length_angstrom": 2.279, "formation_energy_ev_per_atom": -3.524, "static_dielectric_constant": 16.44, "refractive_index": 1.905, "tauc_gap_ev": 5.406, "bulk_modulus_gpa": 73.683, "shear_modulus_gpa": 22.774, "electronic_dielectric_constant": 3.533, "hse06_gap_between_levels_at_gamma_ev": 4.907, "failures": [], "structure_from_the_learned_potential": {"cubic_cell_side_angstrom": 11.692, "positions_angstrom": {"Al": [[0.109, 9.164, 5.471], [6.322, 0.3, 4.823], [0.72, 0.632, 4.218], [10.54, 5.489, 8.389], [7.908, 5.575, 7.406], [0.5, 4.938, 3.229], [1.468, 8.234, 8.223], [2.491, 10.397, 10.159]], "Hf": [[1.496, 2.388, 1.461], [5.83, 9.618, 3.029], [1.57, 4.716, 8.105], [11.258, 10.393, 8.804], [0.053, 5.43, 11.626], [4.969, 9.914, 8.731], [8.454, 0.061, 8.877], [0.399, 8.464, 11.483], [9.753, 6.55, 5.428], [9.663, 3.361, 1.316], [7.648, 11.537, 1.129], [2.192, 6.338, 5.3], [6.01, 7.873, 0.222]], "La": [[9.396, 11.207, 4.297], [6.374, 6.346, 4.079], [6.161, 2.818, 1.962], [3.638, 9.406, 5.638], [3.359, 3.02, 4.334], [2.669, 1.073, 7.609], [4.73, 6.572, 8.782], [11.293, 11.333, 1.089], [9.332, 7.911, 2.094], [5.843, 1.245, 10.218]], "O": [[5.688, 3.244, 11.415], [5.845, 0.722, 0.835], [11.448, 5.514, 4.714], [2.028, 6.834, 7.354], [10.544, 7.124, 11.664], [0.199, 5.568, 9.609], [8.108, 11.54, 10.821], [8.778, 6.344, 3.636], [5.857, 8.535, 10.003], [2.07, 1.325, 11.597], [10.178, 8.579, 5.033], [4.106, 11.085, 10.266], [11.018, 4.894, 1.907], [0.204, 8.39, 9.423], [5.209, 7.607, 2.136], [11.549, 8.993, 1.686], [5.187, 6.195, 11.207], [1.339, 0.532, 2.547], [5.62, 10.392, 5.058], [10.739, 1.295, 4.182], [1.91, 9.897, 0.059], [7.718, 1.887, 8.857], [1.342, 11.336, 9.211], [9.31, 9.891, 8.246], [0.649, 9.462, 7.156], [10.817, 10.148, 10.798], [3.83, 9.892, 3.14], [11.252, 3.973, 7.845], [11.208, 2.004, 0.878], [1.582, 4.135, 0.357], [6.35, 5.039, 7.959], [6.484, 9.762, 1.109], [3.495, 2.542, 2.058], [1.757, 2.862, 8.771], [1.459, 8.204, 4.874], [3.831, 10.863, 7.341], [4.575, 2.07, 8.457], [1.868, 1.326, 5.357], [6.914, 11.512, 3.178], [8.87, 5.78, 8.916], [5.173, 8.495, 7.309], [5.142, 4.567, 3.279], [7.866, 6.989, 6.347], [10.763, 6.722, 7.183], [7.24, 8.548, 3.864], [4.014, 6.96, 5.105], [7.806, 0.322, 5.799], [7.925, 4.272, 1.473], [5.373, 1.763, 4.886], [1.069, 3.291, 3.375], [8.509, 1.639, 1.573], [1.497, 6.895, 0.409], [10.425, 0.548, 8.633], [2.012, 5.878, 3.265], [9.242, 10.501, 2.012], [8.861, 4.63, 6.237], [2.871, 8.915, 9.141], [3.062, 5.194, 9.29], [7.847, 7.3, 0.245], [10.063, 4.084, 11.224], [0.164, 10.698, 4.653], [2.248, 4.449, 6.158], [6.624, 10.942, 8.407]], "Sr": [[10.884, 3.236, 5.648], [3.371, 3.221, 10.509], [9.051, 8.084, 9.904], [6.471, 2.696, 7.008], [11.414, 2.326, 9.904], [7.408, 9.314, 6.454], [2.099, 8.356, 2.495], [7.442, 4.852, 10.833], [3.552, 11.598, 1.248], [3.668, 5.466, 1.364]]}}, "structure_relaxed_by_dft": {"cubic_cell_side_angstrom": 11.635, "positions_angstrom": {"Al": [[0.125, 9.111, 5.413], [6.315, 0.292, 4.781], [0.714, 0.636, 4.188], [10.451, 5.467, 8.407], [7.827, 5.552, 7.385], [0.491, 4.887, 3.265], [1.495, 8.204, 8.175], [2.496, 10.35, 10.116]], "Hf": [[1.479, 2.371, 1.455], [5.804, 9.556, 2.999], [1.521, 4.708, 8.051], [11.207, 10.322, 8.735], [0.034, 5.397, 11.601], [4.972, 9.886, 8.688], [8.438, 0.108, 8.749], [0.384, 8.406, 11.424], [9.719, 6.517, 5.436], [9.608, 3.343, 1.378], [7.632, 11.473, 1.07], [2.236, 6.303, 5.265], [5.959, 7.853, 0.218]], "La": [[9.351, 11.116, 4.248], [6.375, 6.283, 4.105], [6.129, 2.76, 1.996], [3.611, 9.392, 5.603], [3.338, 3.002, 4.318], [2.627, 1.085, 7.581], [4.662, 6.558, 8.741], [11.284, 11.256, 1.086], [9.314, 7.844, 2.113], [5.853, 1.289, 10.151]], "O": [[5.646, 3.254, 11.399], [5.833, 0.72, 0.808], [11.407, 5.451, 4.761], [2.044, 6.808, 7.302], [10.464, 7.093, 11.588], [0.179, 5.531, 9.591], [8.088, 11.532, 10.711], [8.768, 6.261, 3.654], [5.925, 8.509, 9.931], [2.01, 1.281, 11.524], [10.143, 8.514, 4.979], [4.112, 11.038, 10.23], [10.956, 4.9, 1.942], [0.242, 8.353, 9.37], [5.133, 7.607, 2.123], [11.516, 8.92, 1.706], [5.13, 6.186, 11.142], [1.367, 0.515, 2.537], [5.629, 10.323, 5.019], [10.67, 1.28, 4.108], [1.911, 9.832, 0.068], [7.706, 1.939, 8.777], [1.343, 11.259, 9.155], [9.263, 9.853, 8.159], [0.669, 9.41, 7.094], [10.747, 10.082, 10.731], [3.813, 9.899, 3.126], [11.147, 3.958, 7.817], [11.138, 1.988, 0.896], [1.562, 4.101, 0.347], [6.247, 5.041, 7.88], [6.424, 9.737, 1.066], [3.482, 2.562, 2.019], [1.711, 2.861, 8.735], [1.468, 8.148, 4.818], [3.813, 10.83, 7.307], [4.545, 2.082, 8.409], [1.866, 1.295, 5.337], [6.898, 11.456, 3.141], [8.775, 5.767, 8.898], [5.153, 8.467, 7.271], [5.109, 4.518, 3.351], [7.828, 6.957, 6.321], [10.702, 6.686, 7.198], [7.255, 8.496, 3.805], [4.039, 6.977, 5.048], [7.792, 0.337, 5.775], [7.87, 4.259, 1.549], [5.36, 1.75, 4.812], [1.036, 3.231, 3.36], [8.462, 1.626, 1.569], [1.489, 6.841, 0.414], [10.416, 0.558, 8.515], [2.022, 5.79, 3.259], [9.198, 10.418, 1.961], [8.74, 4.578, 6.212], [2.901, 8.867, 9.099], [2.996, 5.175, 9.259], [7.781, 7.247, 0.297], [9.98, 4.056, 11.212], [0.153, 10.651, 4.622], [2.3, 4.422, 6.131], [6.597, 10.943, 8.335]], "Sr": [[10.68, 3.17, 5.658], [3.345, 3.2, 10.448], [8.913, 8.105, 9.879], [6.427, 2.724, 6.931], [11.34, 2.308, 9.886], [7.382, 9.268, 6.419], [2.168, 8.289, 2.445], [7.414, 4.844, 10.847], [3.557, 11.551, 1.225], [3.67, 5.384, 1.358]]}}, "run_times": ["melt and quench on the learned potential PET-MAD-S 1.6, 6 runs (99 to 104 atoms): 7,711 to 14,585 s each on 4 vCPUs (AMD EPYC).", "r²SCAN+rVV10 relaxation in VASP, 6 runs (99 to 104 atoms): 375 to 3,462 s each on 16 vCPUs (AMD EPYC).", "r²SCAN response to a field in VASP, 4 runs (99 to 104 atoms): 1,702 to 3,296 s each on 16 vCPUs (AMD EPYC, Intel Xeon).", "r²SCAN+rVV10 force constants in VASP, 4 runs (99 to 104 atoms): 722 to 2,166 s each on 16 vCPUs (AMD EPYC, Intel Xeon).", "r²SCAN+rVV10 elastic constants in VASP, 6 runs (99 to 104 atoms): 1,193 to 5,064 s each on 16 vCPUs (AMD EPYC, Intel Xeon).", "HSE06 levels in VASP, 4 runs (99 to 104 atoms): 250 to 338 s each on 16 vCPUs (Intel Xeon).", "r²SCAN optical spectrum in VASP, 4 runs (99 to 104 atoms): 823 to 1,212 s each on 16 vCPUs (AMD EPYC, Intel Xeon).", "r²SCAN response to a field in VASP (again, by damped steps, as the Born charges had missed their sum rule) (101 atoms): 3,997 s on 16 vCPUs (AMD EPYC)."]}